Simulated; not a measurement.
{"formula": "In2Ge3Br8", "space_group": "C2/m", "property": "orbital make-up of the electronic states", "method": {"name": "r²SCAN+rVV10, with Löwdin's projections of the states", "program": "our DFT code", "known_error": "In our tests on 61 crystals, our DFT code and VASP agreed within 0.05 eV on a centre and 1 point on a share nine times in ten, but another choice of orbitals often changes a share by 10 to 60% of itself, and typically moves a centre by 0.1 eV, or by 0.3 for an early metal's d and 0.7 for a metal's p."}, "notes": ["Our DFT code projects the states on free atoms' orbitals, made orthogonal by Löwdin's method, and our own script averages over energy, so counts and shares are approximate.", "A shell's centre is the mean energy of the middle 80% of its filled states, over all its element's atoms, and its marks are the means around their 10% and 90% points. Its count includes its share of the bonds, so a formally empty shell has one too.", "Energies are from the valence-band top, and states are counted down to −17 eV. A shell may have gaps between its marks, so its centre is a mean and needn't be a level. Weight in a distant band can pull a mark far out, and the centre too.", "The shares of the highest filled and the lowest empty state are means over any states that are degenerate with them. Those within 0.3 eV can differ, since a flatter band nearby can outweigh that state.", "The rest of the states lies in shells that aren't named, such as most elements' outer s, or in no orbital, as between the atoms.", "These states are calculated without spin–orbit coupling, which would split Br 4p and In 5p.", "The remaining notes are on the crystal's structure and ground state.", "The gap of a halide in r²SCAN+rVV10 is typically 25 to 35% too narrow, by our tests."], "values": {"filled_shells": {"In 5s": {"electrons_per_atom": 1.9, "centre_eV": -2.79, "lower_mark_eV": -5.0, "upper_mark_eV": -0.5}, "In 5p": {"electrons_per_atom": 0.8, "centre_eV": null, "lower_mark_eV": null, "upper_mark_eV": -1.8}, "Ge 4s": {"electrons_per_atom": 2.0, "centre_eV": -6.79, "lower_mark_eV": -9.4, "upper_mark_eV": -1.1}, "Ge 4p": {"electrons_per_atom": 1.6, "centre_eV": null, "lower_mark_eV": null, "upper_mark_eV": -2.7}, "Br 4p": {"electrons_per_atom": 5.3, "centre_eV": -2.95, "lower_mark_eV": -5.0, "upper_mark_eV": -1.4}}, "shares_within_0.3_eV_of_the_valence_band_top_percent": {"Br 4p": 54, "In 5s": 29, "Ge 4s": 13, "Ge 4p": 2, "In 5p": 1, "the rest": 2}, "shares_within_0.3_eV_of_the_conduction_band_bottom_percent": {"Ge 4p": 51, "In 5p": 29, "Br 4p": 8, "the rest": 12}, "shares_of_the_highest_filled_state_percent": {"Br 4p": 56, "In 5s": 28, "Ge 4s": 14, "Ge 4p": 1, "the rest": 1}, "shares_of_the_lowest_empty_state_percent": {"Ge 4p": 55, "In 5p": 26, "Br 4p": 5, "the rest": 13}}, "structure": {"cell": {"a": 15.747, "b": 7.944, "c": 7.149, "beta": 107.29}, "sites": [["In", "4i", 0.2501, 0, 0.8204], ["Ge", "2a", 0, 0, 0], ["Ge", "4h", 0, 0.2593, 0.5], ["Br", "4i", 0.1156, 0, 0.3836], ["Br", "4i", 0.3936, 0, 0.5634], ["Br", "8j", 0.1028, 0.2501, 0.8949]], "relaxed_in": "r²SCAN+rVV10", "starting_structure": "a calculated one from the Alexandria database"}, "ground_state": {"method": "r²SCAN+rVV10", "program": "our DFT code", "energy_above_hull_meV_per_atom": 175, "magnetic_order": "none"}, "notes_on_the_results": {"notes": ["Part of In 5p lies far down, among the s bands, which pull its lower mark down to −15.3 eV, and can pull its centre too, which comes out at −5.18 eV, so neither is given as a value.", "Part of Ge 4p lies far down, among the s bands, which pull its lower mark down to −14.2 eV, and can pull its centre too, which comes out at −4.90 eV, so neither is given as a value."]}, "run_times": {"this_property": ["Our DFT code, r²SCAN+rVV10 single point with density of states (13 atoms, 4×4×4 k-mesh, 8×8×8 k-mesh for the density of states): 17 s on 16 vCPUs (AMD EPYC)."]}}